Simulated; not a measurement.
{"formula": "KO2", "space_group": "I4/mmm", "property": "relaxed structure and ground state", "method": {"name": "RPBE", "program": "dft", "in_general": "The crystal is relaxed with density functional theory in a plane-wave PAW code, using RPBE, a GGA functional, with spin. DFT starts from a learned potential's guess (PET-MAD or PET-OMat) where that lies near the starting structure, and from the starting structure too where the guess goes far. A few collinear magnetic orders are tried wherever a moment survives, and the relaxation keeps the starting symmetry unless such an order lowers it. All this is at 0 K, for perfectly ordered crystals, without zero-point energy, spin–orbit coupling, a Hubbard U or long-range dispersion forces.", "caveats": ["The ground state's runs didn't search the filling of the open d or f shell, so a state of lower energy, perhaps with a gap, may have been missed."]}, "values": {"volume_Å3_per_atom": 19.83, "density_g_per_cm3": 1.98, "formation_energy_eV_per_atom": -0.771, "band_gap_eV": 0.0, "magnetic_order": "ferromagnetic", "net_spin_moment_μB_per_formula_unit": 1.0, "largest_atomic_spin_moment_μB": 0.32}, "structure": {"cell": {"a": 4.111, "c": 7.04}, "sites": [["K", "2a", 0, 0, 0], ["O", "4e", 0, 0, 0.4037]], "relaxed_in": "RPBE", "starting_structure": "a measured one from the Crystallography Open Database", "before_relaxation": {"space_group": "I4/mmm", "cell": {"a": 4.033, "c": 6.699}, "sites": [["K", "2a", 0, 0, 0], ["O", "4e", 0, 0, 0.4045]]}}, "measured": ["Measured at an unlisted temperature: a = 4.033 Å and c = 6.699 Å (Abrahams and Kalnajs, Acta Crystallographica 8, 503, 1955; COD 2310803). The relaxed volume is 9.2% larger. In the measured cell, the relaxed fractional coordinates put every atom within 0.01 Å of its measured place."], "notes_on_the_results": {"notes": ["Relaxed KO₂: space group I4/mmm, 3 atoms in the primitive cell, 19.83 Å³ per atom, 1.98 g/cm³", "Neighbours: K has 10 O (2 at 2.84 and 8 at 2.99 Å). O has 1 O at 1.36 Å and 5 K (1 at 2.84 and 4 at 2.99 Å).", "Formation energy: −0.771 eV per atom, from bcc K (space group Im-3m) and O₂ molecules.", "Magnetism: ferromagnetic, with a net moment of 1.00 μB per formula unit (μ₀M = 0.196 T). The moments within atomic spheres, whose radii are about 0.4 of each atom's shortest bond and so grow with it, are O 0.32 μB.", "This is the lowest state found from six collinear starts. On the structure relaxed from parallel spins, rougher runs with fewer k-points give the states these energies in meV per O, by the share of O–O pairs that are opposed: parallel, 0; half at 3.62 Å, half at 4.11 Å and 3/5 at 5.68 Å, +16.0; half at 3.62 Å, all at 4.11 Å and 2/5 at 5.68 Å, +28; all at 3.62 Å, none at 4.11 Å and 4/5 at 5.68 Å, +37. With each relaxed and with the full k-points, the best other state lies 11.0 meV per O higher. The list leaves out further states, from +56 up.", "Band gap (RPBE): none, so it is a metal. The density of states at the Fermi level, averaged over about 0.1 eV, is 1.08 per eV per atom. Its spin polarisation is 100%, in favour of the minority spin. It is a half-metal: the majority spin has a gap of 4.48 eV, with the Fermi level 0.78 eV above the gap's lower edge. But its O₂ or O₃ groups have unpaired electrons, which RPBE spreads into a band. The superoxides of K, Rb and Cs are really insulators (Kováčik et al., 2012, arXiv:1206.1423), and this crystal may well be one too."]}, "run_times": {"this_calculation": ["RPBE single point, 8 runs: from 2 s (3 atoms, 7×7×7 k-mesh, light settings) to 9 s (6 atoms, 144 k-points, spin-polarised, light settings) on 4 vCPUs, summing to 33 s.", "RPBE single point, 2 runs (spin-polarised): 6 s (12 atoms, 128 k-points, light settings) and 11 s (6 atoms, 1,728 k-points) on 16 vCPUs (AMD EPYC).", "RPBE relaxation, 2 runs (3 atoms, spin-polarised): 5 s (800 k-points, 7 steps) and 9 s (9×9×9 k-mesh, 2 steps) on 4 vCPUs.", "RPBE relaxation, 2 runs (spin-polarised): 11 s (3 atoms, 3,456 k-points, 5 steps) and 16 s (6 atoms, 375 k-points, 8 steps) on 16 vCPUs (AMD EPYC).", "RPBE single point with band energies, 2 runs (3 atoms, 3,456 k-points, spin-polarised): 15 s (bands at 22 k-points) and 21 s (bands at 301 k-points) on 4 vCPUs (Intel Xeon).", "Together these used 17 vCPU-minutes."]}}